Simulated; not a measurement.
{"formula": "Ca2MnGaS5", "space_group": "Cmc2_1", "property": "phonon spectrum", "method": {"name": "harmonic phonons by finite displacements in r²SCAN", "program": "The DFT code for the forces and phonopy 4.13 for the dynamical matrices, with our own scripts for the force constants, their interpolation and the sums", "known_error": "In our tests of r²SCAN on magnetic insulators, mostly with a U, the highest optical frequency at Γ, without any longitudinal shift, was typically 1% from the measured one and at worst 35% (17 crystals), and the entropy, which lacks the spins' part, up to 22% too low (4). Those tests had phonopy's usual interpolation, and not this one, which hasn't been tested against measurement. It's least sure for the softest sound waves, which it can make too stiff or too soft, and so for the displacements, above all in layers, chains or molecules."}, "notes": ["The force constants are from frozen waves at 8 distinct wavevectors, on a superlattice that is at least 7 Å across. The softest waves were calculated again with more k-points.", "Its magnetic state has less symmetry than its space group, as has any distortion that comes with it, which can split modes, and where it makes two kinds of one named point, the softer is listed.", "On a superlattice under 10 Å across the displacements may be off by 5% or more, since it has few of the long waves on which they rest.", "The sums over the modes are given whether or not the crystal survives to each temperature, and leave out anharmonicity, thermal expansion and the spins' part.", "An instability between the calculated wavevectors could be missed, as could a weak one to a uniform strain.", "The Debye temperature is that of a Debye spectrum with the same mean frequency, and can lie far from the usual one, which rests on the sound waves.", "Wavevectors q are in the reciprocal axes of the conventional cell. After ≡ comes the shortest equivalent one.", "The remaining notes are on the crystal's structure and ground state.", "r²SCAN can choose the wrong magnetic order, or give one to a crystal that really has none."], "caution": "Some of these results are doubtful; see the notes after them.", "values": {"has_imaginary_modes": false, "highest_frequency_cm-1": 409, "optical_frequencies_at_gamma_cm-1": [52, 64, 81, 88, 91, 92, 92, 93, 98, 105, 107, 108, 120, 124, 134, 137, 149, 150, 160, 165, 180, 181, 185, 185, 194, 195, 199, 205, 215, 231, 234, 244, 247, 248, 253, 258, 266, 270, 277, 290, 298, 306, 307, 330, 334, 336, 337, 337, 338, 380, 409], "frequencies_at_zone_boundary_cm-1": {"q = (0, 0, 1/2)": [31, 31, 43, 43, 64, 64, 89, 89, 90, 90, 100, 100, 103, 103, 118, 118, 133, 133, 134, 134, 160, 160, 170, 170, 187, 187, 193, 193, 194, 194, 209, 209, 236, 236, 243, 243, 249, 249, 260, 260, 273, 273, 298, 298, 309, 309, 331, 331, 336, 336, 337, 337, 400, 400], "q = (1, 0, 0) ≡ (0, 1, 0)": [31, 54, 56, 58, 60, 64, 69, 81, 89, 92, 100, 102, 103, 106, 115, 119, 123, 133, 142, 149, 150, 157, 162, 170, 181, 185, 185, 191, 198, 213, 219, 221, 233, 242, 246, 246, 251, 257, 260, 264, 273, 283, 289, 303, 306, 316, 329, 336, 337, 337, 337, 346, 381, 409], "q = (1, 0, 1/2) ≡ (0, 1, 1/2)": [46, 46, 61, 61, 62, 62, 73, 73, 82, 82, 103, 103, 111, 111, 124, 124, 130, 130, 133, 133, 158, 158, 172, 172, 177, 177, 192, 192, 195, 195, 220, 220, 242, 242, 249, 249, 250, 250, 260, 260, 273, 273, 299, 299, 311, 311, 333, 333, 336, 336, 339, 339, 399, 399], "q = (1/2, 1/2, 0)": [89, 93, 100, 101, 102, 105, 108, 115, 120, 122, 125, 128, 144, 148, 150, 154, 162, 165, 166, 170, 175, 177, 181, 182, 193, 195, 198, 200, 208, 209, 228, 228, 238, 241, 249, 254, 256, 259, 268, 270, 272, 280, 280, 288, 288, 289, 318, 319, 330, 330, 347, 365, 374, 395], "q = (1/2, 1/2, 1/2)": [91, 91, 101, 101, 103, 103, 115, 115, 118, 118, 127, 127, 143, 143, 149, 149, 166, 166, 172, 172, 177, 177, 182, 182, 189, 189, 196, 196, 210, 210, 232, 232, 238, 238, 250, 250, 255, 255, 266, 266, 279, 279, 283, 283, 289, 289, 319, 319, 330, 330, 353, 353, 388, 388]}, "dispersion_cm-1": {"(ζ, 0, 0)": {"ζ = 0": [0, 0, 0, 52, 64, 81, 88, 91, 92, 92, 93, 98, 105, 107, 108, 120, 124, 134, 137, 149, 150, 160, 165, 180, 181, 185, 185, 194, 195, 199, 205, 215, 231, 234, 244, 247, 248, 253, 258, 266, 270, 277, 290, 299, 306, 307, 330, 334, 336, 337, 337, 338, 380, 409], "ζ = 1/2*": [89, 93, 100, 100, 102, 104, 108, 115, 120, 123, 124, 127, 144, 147, 151, 153, 163, 164, 166, 169, 175, 177, 180, 184, 194, 195, 197, 199, 208, 210, 226, 230, 237, 240, 249, 253, 254, 260, 269, 271, 272, 280, 280, 287, 288, 289, 319, 319, 330, 331, 347, 365, 374, 395], "ζ = 1": [31, 54, 56, 58, 60, 64, 69, 81, 89, 92, 100, 102, 103, 106, 115, 119, 123, 133, 142, 149, 150, 157, 162, 170, 181, 185, 185, 191, 198, 213, 219, 221, 233, 242, 246, 246, 251, 257, 260, 264, 273, 283, 289, 303, 306, 316, 329, 336, 337, 337, 337, 346, 381, 409]}, "(0, ζ, 0)": {"ζ = 0": [0, 0, 0, 52, 64, 81, 88, 91, 92, 92, 93, 98, 105, 107, 108, 120, 124, 134, 137, 149, 150, 160, 165, 180, 181, 185, 185, 194, 195, 199, 205, 215, 231, 234, 244, 247, 248, 253, 258, 266, 270, 277, 290, 299, 306, 307, 330, 334, 336, 337, 337, 338, 380, 409], "ζ = 1/2*": [21, 30, 42, 55, 66, 73, 76, 76, 92, 96, 97, 103, 105, 109, 119, 120, 123, 125, 141, 149, 150, 160, 161, 175, 181, 185, 187, 194, 199, 206, 212, 217, 233, 240, 245, 247, 248, 254, 259, 265, 273, 279, 288, 302, 304, 312, 331, 333, 336, 337, 337, 342, 380, 409], "ζ = 1": [31, 54, 56, 58, 60, 64, 69, 81, 89, 92, 100, 102, 103, 106, 115, 119, 123, 133, 142, 149, 150, 157, 162, 170, 181, 185, 185, 191, 198, 213, 219, 221, 233, 242, 246, 246, 251, 257, 260, 264, 273, 283, 289, 303, 306, 316, 329, 336, 337, 337, 337, 346, 381, 409]}, "(0, 0, ζ)": {"ζ = 0": [0, 0, 0, 52, 64, 81, 88, 91, 92, 92, 93, 98, 105, 107, 108, 120, 124, 134, 137, 149, 150, 160, 165, 180, 181, 185, 185, 194, 195, 199, 205, 215, 231, 234, 244, 247, 248, 253, 258, 266, 270, 277, 290, 299, 306, 307, 330, 334, 336, 337, 337, 338, 380, 409], "ζ = 1/4*": [17, 23, 32, 46, 58, 84, 88, 89, 90, 90, 94, 96, 105, 110, 111, 121, 123, 132, 137, 144, 154, 163, 164, 178, 183, 187, 187, 194, 195, 197, 206, 212, 232, 237, 243, 244, 248, 252, 258, 265, 271, 273, 296, 298, 307, 308, 331, 334, 335, 337, 337, 338, 387, 407], "ζ = 1/2": [31, 31, 43, 43, 64, 64, 89, 89, 90, 90, 100, 100, 103, 103, 118, 118, 133, 133, 134, 134, 160, 160, 170, 170, 187, 187, 193, 193, 194, 194, 209, 209, 236, 236, 243, 243, 249, 249, 260, 260, 273, 273, 298, 298, 309, 309, 331, 331, 336, 336, 337, 337, 400, 400]}}, "density_of_states": {"bin_width_cm-1": 25, "percent_of_modes": [0, 1, 3, 8, 11, 8, 8, 11, 7, 8, 9, 8, 3, 8, 1, 3, 0]}, "mean_frequency_cm-1": 205, "mean_frequency_by_element_cm-1": {"Ca": 164, "Mn": 182, "Ga": 184, "S": 230}, "debye_temperature_of_the_mean_frequency_K": 394, "widest_gap_cm-1": 9, "branch_groups": [{"branches": 52, "range_cm-1": [0, 365], "kinetic_energy_percent": {"S": 55, "Ca": 23, "Mn": 12, "Ga": 10}}, {"branches": 2, "range_cm-1": [374, 409], "kinetic_energy_percent": {"S": 69, "Ga": 30}}], "zero_point_energy_meV_per_atom": 38.2, "vibrational_free_energy_meV_per_atom": {"50 K": 38, "100 K": 35, "200 K": 20, "298 K": -6, "600 K": -125, "1000 K": -343}, "vibrational_entropy_J_per_K_mol_atoms": {"50 K": 2.3, "100 K": 8.5, "200 K": 20.4, "298 K": 29.1, "600 K": 45.7, "1000 K": 58.2}, "isochoric_heat_capacity_J_per_K_mol_atoms": {"50 K": 5.1, "100 K": 13.2, "200 K": 20.5, "298 K": 22.7, "600 K": 24.4, "1000 K": 24.7}, "isochoric_specific_heat_at_298_K_J_per_g_K": 0.56, "mean_on_site_force_constant_N_per_m": {"Ca": 73, "Mn": 128, "Ga": 190, "S": 114}, "rms_displacement_along_one_axis_at_298_K_Å": {"Ca": 0.111, "Mn": 0.097, "Ga": 0.096, "S": 0.099}, "rms_displacement_along_one_axis_at_0_K_Å": {"Ca": 0.055, "Mn": 0.047, "Ga": 0.044, "S": 0.053}, "rms_displacement_by_axis_at_298_K_Å": {"Ca": {"a": 0.09, "b": 0.124, "c": 0.115}, "Mn": {"a": 0.089, "b": 0.107, "c": 0.095}, "Ga": {"a": 0.087, "b": 0.105, "c": 0.095}, "S": {"a": 0.094, "b": 0.107, "c": 0.097}}}, "structure": {"cell": {"a": 3.682, "b": 17.258, "c": 11.84}, "sites": [["Ca", "4a", 0, 0.1012, 0], ["Ca", "4a", 0, 0.1214, 0.3445], ["Mn", "4a", 0, 0.2275, 0.6116], ["Ga", "4a", 0, 0.4301, 0.2042], ["S", "4a", 0, 0.054, 0.5923], ["S", "4a", 0, 0.2713, 0.977], ["S", "4a", 0, 0.2986, 0.2399], ["S", "4a", 0, 0.365, 0.6639], ["S", "4a", 0, 0.4891, 0.3711]], "relaxed_in": "r²SCAN", "starting_structure": "a calculated one from the Alexandria database"}, "ground_state": {"method": "r²SCAN", "program": "dft", "energy_above_hull_meV_per_atom": 70, "magnetic_order": "antiferromagnetic"}, "notes_on_the_results": {"notes": ["For the interpolation, each force constant is shared among its pair's periodic images, with weights that fall as the seventh power of their distance, and the shares are then adjusted to meet Born and Huang's conditions of rotational invariance and zero stress. That leaves the modes at the superlattice's own wavevectors as they were calculated.", "With so small a gap the electrons are smeared by 0.15 eV, as a metal's are, which can put some of them across it.", "The band gap in r²SCAN is too small for Born charges, so the LO–TO splitting is left out near Γ, and the top of each band of modes may be too low. So may the highest frequency, and any gap between the bands may be too wide or not be real.", "The zone's boundary is listed only where a wave doubles the cell. The softest mode there has 43% of its kinetic energy on S, 23% on Ca, 20% on Ga and 14% on Mn, and moves the atoms mostly along b.", "The forces are those of its calculated antiferromagnetic order at 0 K.", "The dispersion's lines are in the reciprocal axes of the conventional cell, and run from Γ up to the wave that doubles the primitive cell. A point with * is interpolated, which is least sure for the lowest branches, and can make a real mode imaginary, or an imaginary one real. On a superlattice under 10 Å across, a low mode with * can be off by half or more, as one was in our test of HfVGe. The moments make some equivalent directions unlike. Each line is only one of those, and its indices don't say which. Without the LO–TO splitting, its longitudinal modes may be too low at ζ = 0, and any interpolated point is less sure.", "The remaining notes are on the crystal's structure and ground state.", "Calculated moments can open a gap as narrow as this crystal's in one that is really a metal, as r²SCAN's do in TaSe₂, though a real gap may also be wider."]}, "run_times": {"this_property": ["r²SCAN single point, 299 runs (spin-polarised): from 55 s (36 atoms, 64 k-points) to 22 min (72 atoms, 96 k-points) on 16 vCPUs, summing to 21 h.", "phonopy, phonon spectrum and thermal properties from given force constants (18 atoms): 2 s on 4 vCPUs (AMD EPYC).", "phonopy, phonon spectrum and thermal properties from given force constants (18 atoms): 4 s on 1 vCPU (Intel Xeon).", "phonopy, phonon density of states from given force constants (18 atoms): 1 s on 1 vCPU (Intel Xeon).", "phonopy, phonon dispersion from given force constants (18 atoms): 1 s on 1 vCPU (Intel Xeon).", "Together these used 343 vCPU-hours."]}}